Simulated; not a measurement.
{"formula": "MnIBr", "space_group": "P2_1/c", "property": "altermagnetism and spin splitting", "method": {"name": "r²SCAN+U+rVV10 (U = 1.7 eV on Mn)", "program": "dft", "known_error": "Its classing of a given order agreed with a second analysis for all 137 antiferromagnets in our tests, so it is as sure as the calculated order and structure."}, "notes": ["The values leave out spin–orbit coupling.", "The remaining notes are on the crystal's structure and ground state.", "In our tests on five chlorides and bromides, the gap in r²SCAN with a U was up to 1.5 eV too narrow.", "r²SCAN+U+rVV10 can choose the wrong magnetic order, or give one to a crystal that really has none."], "values": {"is_altermagnet": false, "largest_spin_moment_within_a_sphere_μB": 4.56, "best_other_order_less_best_altermagnet_meV_per_magnetic_atom": -2.7}, "structure": {"cell": {"a": 6.682, "b": 7.987, "c": 6.942, "beta": 92.1}, "sites": [["Mn", "4e", 0.0013, 0.1248, 0.2436], ["I", "4e", 0.2588, 0.1214, 0.5915], ["Br", "4e", 0.2182, 0.6288, 0.5914]], "relaxed_in": "r²SCAN+U+rVV10 (U = 1.7 eV on Mn)", "starting_structure": "a calculated one from the Alexandria database"}, "ground_state": {"method": "r²SCAN+U+rVV10", "program": "dft", "energy_above_hull_meV_per_atom": 8, "magnetic_order": "antiferromagnetic"}, "notes_on_the_results": {"notes": ["In the calculated order, spins are parallel out to 4.08 Å, and opposed in all of the Mn–Mn pairs at 6.68 Å and in none at 6.88 Å. The real crystal's pattern can be another.", "It isn't an altermagnet, since a translation takes one spin's atoms to the other's, which makes the two spins' bands the same at every k-point. Of the orders that were searched, the best altermagnet lies 2.7 meV per Mn higher. That compares the best order of each sort on the structure and k-points of the search's rougher runs, and so leaves out what each gains by relaxing."]}}